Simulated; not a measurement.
{"formula": "U2Np3O10", "space_group": "P-1", "property": "Mössbauer parameters", "of": {"nucleus": "237Np"}, "method": {"name": "r²SCAN", "program": "dft", "known_error": "In our tests its isomer shifts missed 6 measured ones by 6 mm/s on average, of a range of 92."}, "notes": ["The parameters are for atoms at rest. They are calculated with harder PAW data than usual. Velocities are for the γ ray of 59.54 keV. They are calculated without the U, on the structure and in the magnetic order that r²SCAN+U gave. The coupling is eQVzz, for the ground level's tabulated quadrupole moment Q of +3886 mb (Stone, IAEA, INDC(NDS)-0833, 2021). A site's number counts its element's sites in the structure's order.", "The isomer shift is against NpAl₂, from the density at the nucleus by a straight line that is fitted to the measured shifts of 6 sites. So few sites, of which only one is in a metal, make the known error itself unsure. The one of Np(VI) was missed by 16 mm/s when it was left out of the fit. We haven't compared this nucleus's calculated couplings with measured ones.", "Spin–orbit coupling is left out, which can move the gradients at and beside U and Np. In our tests it moved some heavy elements' by next to nothing, and Bi's in Bi₂Se₃ by over half.", "The gradients are those of the magnetic state, whose order, uneven filling of the orbitals or slight distortion can give a site a gradient or an asymmetry that the structure's symmetry forbids.", "The remaining notes are on the crystal's structure and ground state.", "The ground state's moments on uranium and neptunium are the spins alone, without the orbital moments that spin–orbit coupling brings. The real moments on uranium and neptunium, and their order, may be quite different, or they may vanish.", "In our tests on UO₂, CeO₂ and CeF₃, the gap in r²SCAN+U was about 1 to 3 eV too narrow (against the measured gaps in Chen and Kaltsoyannis, J. Phys. Chem. C 126, 11426, 2022; Lukens et al., Chemical Science, 2023; and Itoh et al., Journal of Luminescence, 2009).", "r²SCAN+U can choose the wrong magnetic order, or give one to a crystal that really has none."], "caution": "The crystal's structure or ground state is in some doubt; see the notes after the results.", "structure": {"cell": {"a": 5.451, "b": 6.656, "c": 6.697, "alpha": 80.54, "beta": 66.03, "gamma": 66.19}, "sites": [["U", "2i", 0.4016, 0.3987, 0.8004], ["Np", "1a", 0, 0, 0], ["Np", "2i", 0.2009, 0.2003, 0.3996], ["O", "2i", 0.07, 0.305, 0.1015], ["O", "2i", 0.1448, 0.9108, 0.2971], ["O", "2i", 0.2495, 0.508, 0.4908], ["O", "2i", 0.349, 0.1044, 0.6987], ["O", "2i", 0.4262, 0.7014, 0.9015]], "relaxed_in": "r²SCAN+U (U = 1 eV on uranium and 1 eV on Np)", "starting_structure": "a guess, made by putting other elements into another crystal's structure, and relaxing or resizing it with learned potentials"}, "values": {"sites": {"Np1": {"isomer_shift_mm_per_s": -1, "quadrupole_coupling_mm_per_s": null}, "Np2": {"isomer_shift_mm_per_s": -1, "quadrupole_coupling_mm_per_s": null}}, "mean_isomer_shift_mm_per_s": -1}, "ground_state": {"method": "r²SCAN+U", "program": "dft", "energy_above_hull_meV_per_atom": 0, "magnetic_order": "ferromagnetic", "kind_of_order_is_decided_in_this_method": false}, "notes_on_the_results": {"notes": ["At Np1 the calculation gives a quadrupole coupling eQVzz of +29.39 mm/s, from Vzz = +15.0 at 82° to its shortest bond (to O) and η = 0.74, with Vzz in 10²¹ V/m².", "At Np2 the calculation gives a quadrupole coupling eQVzz of +11.30 mm/s, from Vzz = +5.78 at 80° to its shortest bond (to O) and η = 0.95, with Vzz in 10²¹ V/m².", "No quadrupole coupling is given as a value, since the f shell may be partly filled, and this calculation can't be relied on for which of its orbitals are filled.", "No hyperfine field is given, since at Np it usually comes mostly from the 5f electrons' orbital moment, which needs spin–orbit coupling.", "The remaining notes are on the crystal's structure and ground state.", "The crystal's relaxation began in space group C2/m with 15 atoms in the primitive cell, and didn't keep that symmetry.", "The magnetic order is undecided, since an order that lay near or below parallel spins in rougher runs has no final run on this structure.", "The electrons with a U may settle in several states, and this is the lowest that a search found in this cell. An order of f orbitals can distort a crystal far more here than it really does."]}, "run_times": {"this_property": ["r²SCAN single point, 2 runs (30 atoms, spin-polarised): 4.4 min (120 k-points) and 4.8 min (36 k-points) on 16 vCPUs (Intel Xeon).", "r²SCAN single point with electric field gradients (30 atoms, 120 k-points, spin-polarised, 800 eV cutoff): 17 min on 16 vCPUs (Intel Xeon).", "Together these used 7.0 vCPU-hours."]}}